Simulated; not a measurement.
{"formula": "C17H14O", "space_group": "P-1", "property": "refractive index and optical absorption", "method": {"name": "r²SCAN+rVV10 by independent particles, moved to HSE06's gap, without excitons, local fields, phonons or spin–orbit coupling", "program": "dft", "known_error": "In our tests on three crystals of molecules or rare-gas atoms the refractive index was 6 to 9% too high, partly because their relaxed cells are denser than the measured ones."}, "notes": ["Local fields, which are strong in a molecule or a molecular ion, would lower the index most along its bonds, and can halve the birefringence, though they hardly changed a carbonate's.", "The onsets rest on HSE06's gap, which is too narrow in such crystals, and leave out excitons, which lower a real edge and so take back much of that error, or reverse it. In our two tests, that gap lay 0.3 and 0.4 eV above the measured edge of absorption.", "Coordinates of k are in the reciprocal axes of the conventional cell."], "caution": "The crystal's structure or ground state is in some doubt; see the notes after the results.", "values": {"refractive_index_at_long_wavelengths": 1.86, "electronic_permittivity": 3.47, "refractive_index_at_589_nm": 1.96, "refractive_index_at_589_nm_by_polarisation": {"at 20° from b": 1.62, "at 22° from c": 2.02, "at 26° from a": 2.18}, "birefringence_at_long_wavelengths": 0.44, "birefringence_at_589_nm": 0.559, "abbe_number": null, "onset_of_direct_absorption_at_1_per_μm_eV": 2.7, "onset_above_band_gap_eV": 0.02, "onset_of_direct_absorption_at_10_per_μm_eV": 3.79, "direct_absorption_at_589_nm_per_μm": 0, "efficiency_of_an_ideal_solar_cell_0.5_μm_thick_by_direct_absorption_percent": 6.4}, "structure": {"cell": {"a": 7.968, "b": 8.598, "c": 9.276, "alpha": 86.06, "beta": 76.1, "gamma": 71.72}, "sites": [["C", "2i", 0.0424, 0.2442, 0.4067], ["C", "2i", 0.0655, 0.8369, 0.1942], ["C", "2i", 0.0642, 0.8088, 0.3423], ["C", "2i", 0.088, 0.2109, 0.5547], ["C", "2i", 0.0915, 0.1555, 0.8529], ["C", "2i", 0.1309, 0.7565, 0.5819], ["C", "2i", 0.1179, 0.4052, 0.1809], ["C", "2i", 0.1697, 0.2706, 0.2723], ["C", "2i", 0.2085, 0.7898, 0.4248], ["C", "2i", 0.2333, 0.7415, 0.6994], ["C", "2i", 0.2385, 0.4278, 0.0518], ["C", "2i", 0.2432, 0.203, 0.6002], ["C", "2i", 0.2425, 0.1752, 0.7514], ["C", "2i", 0.3452, 0.1599, 0.2318], ["C", "2i", 0.391, 0.5824, 0.6898], ["C", "2i", 0.4109, 0.3151, 0.0104], ["C", "2i", 0.4631, 0.181, 0.1005], ["H", "2i", -0.0159, 0.494, 0.2135], ["H", "2i", 0.095, 0.1358, 0.9692], ["H", "2i", 0.1395, 0.7535, 0.8086], ["H", "2i", 0.1855, 0.851, 0.1166], ["H", "2i", 0.197, 0.5335, -0.017], ["H", "2i", 0.2879, 0.845, 0.6884], ["H", "2i", 0.345, 0.4747, 0.6945], ["H", "2i", 0.3634, 0.2185, 0.5242], ["H", "2i", 0.3627, 0.1709, 0.7883], ["H", "2i", 0.3859, 0.0547, 0.3012], ["H", "2i", 0.458, 0.576, 0.7806], ["H", "2i", 0.4031, 0.9079, 0.9307], ["H", "2i", 0.492, 0.5765, 0.586], ["H", "2i", 0.5036, 0.3313, 0.908], ["O", "2i", 0.3606, 0.8005, 0.3742]], "relaxed_in": "r²SCAN+rVV10", "starting_structure": "a measured one from the Crystallography Open Database"}, "ground_state": {"method": "r²SCAN+rVV10", "program": "dft", "energy_above_hull_meV_per_atom": 171, "magnetic_order": "none"}, "notes_on_the_results": {"notes": ["Every transition is moved up by 0.74 eV, which makes the least direct gap 2.70 eV, as in HSE06. The band gap in HSE06 is 2.68 eV, and without phonons nothing is absorbed between the two.", "The transition across r²SCAN+rVV10's least direct gap, at a point near k = (0.36, 0.24, 0.01), is weak: its Kane energy 2|p|²/m is 0.08 eV, as a mean over polarisations. The first transition at that point whose mean Kane energy is 1 eV or more lies 1.47 eV higher.", "Some polarisation reaches 1 per μm at 2.70 eV, and at 3.78 eV all of them do, a spread of 1.07 eV. The first polarisation lies at 21° from a and the last at 21° from b, 80° apart. In between, the strongest absorption falls back to 0.04 per μm, at 3.38 eV.", "Up to 10 eV, the mean ε₂, smoothed by 0.1 eV, has 5 peaks, of which the lowest in energy and the most prominent are 0.75 at 3.2 eV, 3.6 at 4.1 eV, 4.1 at 5.1 eV and 5.3 at 6.1 eV.", "The mean index rises by 0.1144 from 656 to 486 nm, for an Abbe number of 8.4, which doesn't count, since the crystal absorbs at or near those wavelengths.", "Sunlight (AM1.5G) offers 4.2 mA/cm² above the band gap of 2.68 eV, of which a film 500 nm thick on a mirror, with no reflection at its front, absorbs 2.9. With only the radiative loss of a perfect absorber with that gap, a film's efficiency would be 6.4%.", "The remaining notes are on the crystal's structure and ground state.", "Its volume ends 9% smaller than in the measured structure from which it began. The calculation leaves out thermal and zero-point expansion.", "In our tests on crystals of molecules, so narrow a gap in r²SCAN+rVV10 was typically 25 to 40% narrower than HSE06's, which may itself be too narrow."]}, "run_times": {"this_property": ["HSE06 single point with band energies (64 atoms, 18 k-points, bands at 8 k-points): 42 s on 32 vCPUs (Intel Xeon).", "r²SCAN+rVV10 single point with independent-particle optics (64 atoms, 36 k-points, 235 bands, k·p interpolation between the k-points): 86 s on 16 vCPUs (Intel Xeon).", "r²SCAN+rVV10 single point with independent-particle optics (64 atoms, 36 k-points, 1 k-point for the optics, 82 empty bands): 41 s on 16 vCPUs (Intel Xeon).", "Together these used 56 vCPU-minutes."]}}